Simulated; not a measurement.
{"subject": "A step of wet etching: the Si–H bond of Si–H at a corner of a ten-atom cage cut from silicon and capped with H, as on a (111) face, attacked in water by H₃O⁺ (hydrolysis), with 3 further water molecules", "context": "The cluster is a free molecule that stands for one site of silicon, with no lattice to hold it. The etchant is met in acid baths. Clusters and etchants are crossed systematically, so this needn't be a workable etch, and one step's rate isn't a film's etch rate.", "cluster_smiles": "[SiH2]1[SiH]2[SiH2][SiH]3[SiH2][SiH]1[SiH2][Si:1]([H:2])([SiH2]2)[SiH2]3", "etchant_smiles": "[OH3+:3]", "numbered_atoms": "1 is the centre, 2 leaves it, and 3 or an atom like it attacks. Protons on N, O, S and halogens are free to move, so the names are of the starting forms.", "total_charge": 1, "method": {"search": "A learned potential (OrbMol-v2), with a correction for the solvent that we fitted to DFT, searched at random for the complexes, intermediates and saddles, with protons passing directly or by way of the other molecules. It kept only paths on which the named etchant breaks the named bond, though a water may bind the centre too, and which leave the cluster's other bonds whole. So an attack by another of the molecules, on another bond or on a capping group may be faster. Most of that search ran on a quicker network that we taught to copy the potential, which then refined the lowest. All structures are closed shells, so no path by way of radicals, or of the solid's own electrons and holes, was searched.", "structures_and_vibrations": "B3LYP-D4 in PySCF, in a C-PCM continuum of water with SMD's radii (but at least 2 Å for metals), then converged the lowest candidates, followed each saddle downhill to both its ends by relaxations in short steps, and gave the vibrations, by differences of its forces. Its basis is def2-SVP on H to F, and def2-TZVP on heavier atoms without the main groups' f functions, with diffuse functions on N, chalcogens and halogens. Every structure, vibration and energy here is from DFT or beyond. ", "energies": "Final energies are single points by PySCF, in the def2-TZVPD basis with density fitting, in SMD's continuum of water at 25 °C, with SMD18's radii for Br and I and at least 2 Å for each metal. Elements past Kr have def2's scalar-relativistic core potentials, and there is no other relativity, no spin–orbit coupling and no counterpoise correction. The second continuum is C-PCM, with 1.2 times the van der Waals radii (1.32 Å for H, and at least 2.4 Å for metals) and no surface tensions. The values in a vacuum are on the same structures. There most ions with two or more negative charges don't bind their last electrons, which only the basis holds in. CCSD(T) is a composite estimate of its basis limit in a vacuum, with ωB97M-V's solvation energy added: Hartree–Fock in quadruple zeta, MP2's correlation extrapolated from triple and quadruple zeta (both by PySCF), and Psi4's DLPNO-CCSD(T) less its local MP2 in triple zeta, with its normal cut-offs, but for a tight one on pairs and looser ones on triples. The bases are jun-cc-pV(n+d)Z for H, B to F and Al to Cl, cc-pwCVnZ for the d block, and aug-cc-pwCVnZ less its highest diffuse shell for the heavier p block, with core potentials from Cu on. The d block's outer cores and the heavier p block's d shells are correlated, and other cores are frozen. On 14 small reactions of ours, the local approximation was 0.014 eV (0.6% of their mean size) from canonical CCSD(T) on average, and at most 0.04 eV (3%), and bound every complex a little too weakly.", "charges_and_bond_orders": "Charges, Wiberg's bond orders (both in intrinsic atomic orbitals) and frontier levels are ωB97M-V's in SMD. Atoms are numbered by their lines in that point's own structure, and angles are in degrees.", "free_energies": "A free energy adds to each method's energy the zero-point and thermal terms of a rigid rotor and harmonic oscillator, with Grimme's free-rotor entropy for soft modes, at 1 mol/L. Each state is the lowest arrangement that was found for it, with no symmetry number or entropy of conformers, so values are for one bond. Changes of conformer and of hydrogen bonds, the moves of protons away from an intermediate's centre or within the reactants' and products' complexes, and a metal's uptake of water are all taken to be fast.", "barriers_and_rates": "The barrier is the largest rise in free energy along the path, from the separate reactants, their complex, or any intermediate that is reached before that rise's top. B3LYP-D4, with estimated thermal terms, judges which minima off the path are so reached. But where such a minimum seemed deep enough to raise the barrier, and its way in lay within about 30 kJ/mol of that top, ωB97M-V at 25 °C settles it for all methods. Every method's barrier is along the path that is lowest by ωB97M-V, which needn't be its own lowest. Rates are Eyring's, with no tunnelling or recrossing. The continuum is that of pure water at 25 °C at every temperature, which is a rough stand-in for a hot or concentrated bath, and its own entropy is counted in the energy. Bringing molecules together costs a gas's entropy here, so a barrier from the separate reactants probably grows too fast with temperature, by roughly 15 kJ/mol in 100 K, and these rates give no reliable activation energy."}, "known_errors": "These calculations missed their check against measurements, in every method. On 31 measured rates of molecules in water, ωB97M-V's barriers are 13 kJ/mol (17%) off on average, which is over a hundredfold in rate. It orders 49 of 53 clearly different pairs of molecules' rates rightly, but its differences are about as far off as the measured ones are large. Against 19 etch rates of Si, Ge and their compounds, each taken as one site's barrier, it's 27 kJ/mol (30%) off, and orders only 16 of 21 clear pairs rightly, so it doesn't predict selectivities. Its 22 activation energies are 30 kJ/mol (51%) too low on average. No molecule tested an oxidation, fluoride's attack on Si, or any bond of Si or Ge but Si–O, and nothing tested HfO₂, ZrO₂, a low-k film or any III–V compound but AlN. For Si–Si and Si–H bonds, ωB97M-V's barriers are 4 kJ/mol (5%) off on average against five etch rates of silicon, in baths with no oxidant. H₃O⁺ has to stay beside the bond, and one of its own few waters attacks, so its barrier is probably higher than in a bath. Water's own path also runs in such a bath, so a barrier above water's doesn't mean that this etchant slows the step. In our own tests, three new searches in place of the one, with an earlier and less thorough way of following them up, moved 102 barriers by 4 kJ/mol (6%) on average, 13 of them by over 10, and by at most 26. Converging and vibrating the structures again in a triple-zeta basis on every atom moved 21 smaller cases' barriers by 1.2 kJ/mol (1.4%) on average, and by at most 4. The forces leave out the grid's response. Adding it, on a finer grid, moved 34 structures' free energies by 0.3 kJ/mol on average (0.4% of a typical barrier), and by at most 3.", "separate_reactants": {"about": "The zero of every level is the cluster alone at 1 mol/L, and the etchant together with its waters at 1 mol/L, each in the continuum.", "cluster": {"centre": "Si8", "centre's_charge": 0.03, "centre's_neighbours": [{"atoms": "Si8–H22", "group": "H, which leaves", "length_ang": 1.492, "bond_order": 0.96, "charge": -0.08}, {"atoms": "Si8–Si7", "group": "SiH₂(Si)", "length_ang": 2.347, "bond_order": 0.99, "charge": 0.24, "angle_from_the_leaving_atom": 110}, {"atoms": "Si8–Si9", "group": "SiH₂(Si)", "length_ang": 2.347, "bond_order": 0.99, "charge": 0.24, "angle_from_the_leaving_atom": 110}, {"atoms": "Si8–Si10", "group": "SiH₂(Si)", "length_ang": 2.347, "bond_order": 0.99, "charge": 0.24, "angle_from_the_leaving_atom": 110}], "highest_filled_eV": -9.508, "lowest_empty_eV": 0.382}, "etchant_with_its_waters": {"molecules": "H₃O⁺ + 3 H₂O", "highest_filled_eV": -12.24, "imaginary_modes_counted_as_real_per_cm": ["30i"]}}, "mechanism": "direct: no adduct of the new group was found to lie on the path", "lowest_path_found": [{"point": "the reactants' complex", "molecules": "Si₁₀H₁₆ + H₃O⁺ + 3 H₂O", "free_energy_at_25_C_kJ_per_mol": {"ωB97M-V": 32.0, "PBE0-D3(BJ)": 28.5, "r²SCAN-D4": 33.4, "LC-ωPBE-D3(BJ)": 29.5, "ωB97M-V in C-PCM": 40.8}, "energy_without_thermal_terms_by_ωB97M-V_kJ_per_mol": -22.5, "centre": "Si8", "centre's_charge": 0.03, "centre's_neighbours": [{"atoms": "Si8–H9", "group": "H, which leaves", "length_ang": 1.492, "bond_order": 0.95, "charge": -0.09}, {"atoms": "Si8–Si7", "group": "SiH₂(Si)", "length_ang": 2.349, "bond_order": 0.99, "charge": 0.24, "angle_from_the_leaving_atom": 109}, {"atoms": "Si8–Si10", "group": "SiH₂(Si)", "length_ang": 2.347, "bond_order": 0.99, "charge": 0.24, "angle_from_the_leaving_atom": 110}, {"atoms": "Si8–Si11", "group": "SiH₂(Si)", "length_ang": 2.347, "bond_order": 0.99, "charge": 0.24, "angle_from_the_leaving_atom": 110}], "imaginary_modes_counted_as_real_per_cm": ["17i"]}, {"point": "saddle 1", "what": "Between the two ends of its descents, Si8–O13 forms, Si8–H9 breaks, H35 moves from O13 to O14 and H38 moves from O15 to H9.", "unstable_mode_per_cm": "996i", "that_mode_mostly_changes": ["H9–H38", "O15–H38"], "free_energy_at_25_C_kJ_per_mol": {"ωB97M-V": 188.9, "PBE0-D3(BJ)": 174.2, "r²SCAN-D4": 165.0, "LC-ωPBE-D3(BJ)": 192.1, "ωB97M-V in C-PCM": 197.2}, "energy_without_thermal_terms_by_ωB97M-V_kJ_per_mol": 138.3, "centre": "Si8", "centre's_charge": 0.46, "centre's_neighbours": [{"atoms": "Si8–H9", "group": "H, which leaves", "length_ang": 1.719, "bond_order": 0.39, "charge": -0.27}, {"atoms": "Si8–Si7", "group": "SiH₂(Si)", "length_ang": 2.439, "bond_order": 0.82, "charge": 0.09, "angle_from_the_leaving_atom": 166}, {"atoms": "Si8–Si10", "group": "SiH₂(Si)", "length_ang": 2.356, "bond_order": 0.95, "charge": 0.21, "angle_from_the_leaving_atom": 89}, {"atoms": "Si8–Si11", "group": "SiH₂(Si)", "length_ang": 2.356, "bond_order": 0.94, "charge": 0.22, "angle_from_the_leaving_atom": 86}, {"atoms": "Si8–O13", "group": "OH₂", "length_ang": 1.813, "bond_order": 0.51, "charge": -0.7, "hydrogen_bonds_accepted": 0, "angle_from_the_leaving_atom": 77}], "other_changing_bonds": [{"atoms": "H9–H38", "length_ang": 1.037, "bond_order": 0.34}, {"atoms": "O13–H35", "length_ang": 1.098, "bond_order": 0.53}, {"atoms": "O14–H35", "length_ang": 1.355, "bond_order": 0.29}, {"atoms": "O15–H38", "length_ang": 1.187, "bond_order": 0.46}]}, {"point": "the products' complex", "molecules": "Si₁₀H₁₆O + H₃O⁺ + H₂ + 2 H₂O", "free_energy_at_25_C_kJ_per_mol": {"ωB97M-V": -0.6, "PBE0-D3(BJ)": 2.0, "r²SCAN-D4": -1.5, "LC-ωPBE-D3(BJ)": 0.5, "ωB97M-V in C-PCM": 4.0}, "energy_without_thermal_terms_by_ωB97M-V_kJ_per_mol": -39.8, "centre": "Si8", "centre's_charge": 0.51, "centre's_neighbours": [{"atoms": "Si8–H9", "group": "H₂, which leaves", "length_ang": 5.745, "bond_order": 0, "charge": 0.01}, {"atoms": "Si8–Si7", "group": "SiH₂(Si)", "length_ang": 2.346, "bond_order": 0.97, "charge": 0.21}, {"atoms": "Si8–Si10", "group": "SiH₂(Si)", "length_ang": 2.35, "bond_order": 0.96, "charge": 0.21}, {"atoms": "Si8–Si11", "group": "SiH₂(Si)", "length_ang": 2.351, "bond_order": 0.95, "charge": 0.2}, {"atoms": "Si8–O13", "group": "OH", "length_ang": 1.701, "bond_order": 0.7, "charge": -0.84, "hydrogen_bonds_accepted": 1}]}], "barrier": {"at_25_C_kJ_per_mol": {"ωB97M-V": 188.9, "PBE0-D3(BJ)": 174.2, "r²SCAN-D4": 165.0, "LC-ωPBE-D3(BJ)": 192.1, "ωB97M-V in C-PCM": 197.2}, "range_over_the_methods_kJ_per_mol": 32.2, "that_range_as_percent_of_ωB97M-V's_barrier": 17, "by_ωB97M-V_it_runs": "from the separate reactants to saddle 1", "its_parts_by_ωB97M-V_kJ_per_mol": {"energy_in_a_vacuum": 155.1, "the_continuum": -16.8, "zero_point_energy": -7.5, "thermal_enthalpy": -3.0, "minus_T_times_entropy": 61.1}, "the_same_rise_by_the_structures'_B3LYP-D4_kJ_per_mol": 198.1}, "rates": [{"celsius": 25, "barrier_by_ωB97M-V_kJ_per_mol": 188.9, "log10_of_the_rate_per_second_with_1_mol_per_L_of_etchant": {"ωB97M-V": -20.3, "PBE0-D3(BJ)": -17.7, "r²SCAN-D4": -16.1, "LC-ωPBE-D3(BJ)": -20.9, "ωB97M-V in C-PCM": -21.7}, "log10_of_the_dilute_rate_constant_from_the_separate_reactants_by_ωB97M-V_L_per_mol_s": -20.3}, {"celsius": 80, "barrier_by_ωB97M-V_kJ_per_mol": 200.0, "log10_of_the_rate_per_second_with_1_mol_per_L_of_etchant": {"ωB97M-V": -16.7, "PBE0-D3(BJ)": -14.6, "r²SCAN-D4": -13.2, "LC-ωPBE-D3(BJ)": -17.2, "ωB97M-V in C-PCM": -17.9}}, {"celsius": 160, "barrier_by_ωB97M-V_kJ_per_mol": 216.1, "log10_of_the_rate_per_second_with_1_mol_per_L_of_etchant": {"ωB97M-V": -13.1, "PBE0-D3(BJ)": -11.3, "r²SCAN-D4": -10.2, "LC-ωPBE-D3(BJ)": -13.5, "ωB97M-V in C-PCM": -14.1}}], "net_reaction": {"about": "That bond's reaction with the neutral reagent, between separate molecules in the continuum with no explicit water, each at 1 mol/L but for water, which is pure. Against eight measured equilibria, ωB97M-V's net reactions are 28 kJ/mol (109%) too favourable for the four in which HF replaces a borate's OH, and 6 (47%) off on average for the rest.", "smiles": "O + [SiH2]1[SiH]2[SiH2][SiH]3[SiH2][SiH]1[SiH2][SiH]([SiH2]2)[SiH2]3 >> O[Si]12[SiH2][SiH]3[SiH2][SiH]([SiH2][SiH]([SiH2]3)[SiH2]1)[SiH2]2 + [H][H]", "free_energy_at_25_C_kJ_per_mol": {"ωB97M-V": -37.4, "PBE0-D3(BJ)": -30.8, "r²SCAN-D4": -42.5, "LC-ωPBE-D3(BJ)": -33.0, "CCSD(T)": -34.0, "ωB97M-V in C-PCM": -44.7}, "energy_without_thermal_terms_by_ωB97M-V_kJ_per_mol": -24.8}, "other_saddles_or_held_points": {"about": "These are the structures' own B3LYP-D4 energies, with no thermal terms, above the reactants' complex. None is on the paths above.", "list": [{"between": ["the products' complex", "an adduct"], "is_a_saddle": true, "energy_kJ_per_mol": 157.6, "changing_bonds_ang": ["Si–H 1.66", "H–H 1.22", "O–H 1.07"]}]}, "starts_in_the_search": 8129, "series": ["Si–H on cages cut from silicon, in which what changes is the site", "Si–H at a corner of a ten-atom cage cut from silicon and capped with H, as on a (111) face with each etchant"], "structures_ang": {"the separate cluster": ["Si 2.608 -0.470 -0.555", "Si 1.339 -1.629 1.045", "Si -0.480 -2.666 -0.016", "Si -1.821 -1.046 -1.058", "Si -0.543 0.114 -2.649", "Si 1.279 1.159 -1.601", "Si 0.479 2.664 0.014", "Si -0.793 1.516 1.619", "Si 0.545 -0.113 2.651", "Si -2.605 0.468 0.556", "H 3.126 -1.426 -1.574", "H 3.776 0.179 0.103", "H 2.189 -2.660 1.708", "H -1.287 -3.418 0.986", "H 0.016 -3.638 -1.030", "H -2.979 -1.706 -1.727", "H -0.052 -0.833 -3.688", "H -1.392 1.138 -3.322", "H 2.089 1.896 -2.615", "H -0.364 3.701 -0.643", "H 1.624 3.352 0.674", "H -1.299 2.478 2.642", "H -0.253 -0.840 3.678", "H 1.694 0.539 3.339", "H -3.433 -0.253 1.562", "H -3.466 1.494 -0.097"], "the reactants' complex": ["Si -3.437 -2.336 0.140", "Si -3.034 -0.058 -0.257", "Si -2.684 1.047 1.786", "Si -0.867 0.084 2.919", "Si -1.281 -2.197 3.289", "Si -1.592 -3.289 1.235", "Si 0.328 -3.019 -0.090", "Si 0.737 -0.738 -0.469", "H 1.960 -0.595 -1.312", "Si -1.115 0.171 -1.588", "Si 1.063 0.315 1.603", "O 1.779 1.140 -3.834", "O 2.693 2.625 -1.936", "O 4.166 1.245 -0.333", "O 0.749 3.761 -0.682", "H -4.658 -2.497 0.977", "H -3.675 -3.036 -1.154", "H -4.205 0.546 -0.958", "H -3.910 0.957 2.626", "H -2.408 2.489 1.534", "H -0.667 0.778 4.225", "H -0.130 -2.802 4.017", "H -2.494 -2.362 4.137", "H -1.841 -4.742 1.469", "H 1.501 -3.632 0.595", "H 0.143 -3.720 -1.391", "H -1.307 -0.538 -2.884", "H -0.891 1.611 -1.890", "H 2.227 -0.303 2.295", "H 1.363 1.761 1.416", "H 2.332 2.022 -2.679", "H 2.213 1.329 -4.682", "H 1.946 0.198 -3.669", "H 1.910 3.039 -1.424", "H 3.264 2.064 -1.300", "H 4.079 0.291 -0.497", "H 5.109 1.438 -0.456", "H -0.104 3.453 -1.031", "H 0.740 3.499 0.254"], "saddle 1": ["Si -2.856 -2.951 0.778", "Si -0.730 -2.589 1.694", "Si 0.896 -3.630 0.359", "Si 0.778 -2.820 -1.841", "Si -1.372 -3.168 -2.705", "Si -2.897 -2.000 -1.363", "Si -2.280 0.263 -1.231", "Si -0.058 0.705 -0.328", "H 1.424 1.408 0.188", "Si -0.300 -0.279 1.799", "Si 1.261 -0.518 -1.849", "O 1.870 4.627 2.207", "O -0.340 2.482 -0.560", "O 1.209 4.377 -0.437", "O 2.776 2.203 1.763", "H -3.889 -2.318 1.647", "H -3.150 -4.410 0.711", "H -0.666 -3.148 3.077", "H 2.251 -3.364 0.919", "H 0.686 -5.105 0.368", "H 1.789 -3.528 -2.682", "H -1.431 -2.671 -4.109", "H -1.697 -4.622 -2.722", "H -4.270 -2.114 -1.941", "H -3.337 0.947 -0.421", "H -2.422 0.827 -2.611", "H 0.922 -0.057 2.624", "H -1.432 0.384 2.510", "H 2.709 -0.331 -1.547", "H 1.029 0.012 -3.225", "H 1.123 4.715 2.823", "H 2.519 5.296 2.483", "H 2.663 1.622 2.538", "H -1.151 2.810 -0.985", "H 0.394 3.295 -0.489", "H 2.041 4.183 -0.898", "H 1.456 4.554 0.505", "H 2.040 1.796 0.926", "H 2.441 3.118 2.026"], "the products' complex": ["Si -1.827 2.633 2.147", "Si 0.259 3.513 1.525", "Si 0.174 4.215 -0.713", "Si -0.358 2.396 -2.098", "Si -2.440 1.516 -1.465", "Si -2.358 0.806 0.771", "Si -0.716 -0.856 1.009", "Si 1.365 0.028 0.381", "H -2.728 -2.904 -2.388", "Si 1.903 1.851 1.763", "Si 1.286 0.735 -1.859", "O 0.458 -4.684 1.859", "O 2.494 -1.230 0.576", "O 1.879 -3.680 -0.033", "O 0.407 -3.444 -2.119", "H -2.875 3.682 2.012", "H -1.789 2.199 3.571", "H 0.601 4.669 2.404", "H -0.858 5.278 -0.864", "H 1.489 4.788 -1.114", "H -0.408 2.841 -3.521", "H -3.492 2.559 -1.617", "H -2.794 0.370 -2.348", "H -3.679 0.239 1.169", "H -0.650 -1.323 2.423", "H -1.045 -2.026 0.152", "H 3.237 2.391 1.379", "H 1.976 1.399 3.180", "H 0.975 -0.427 -2.739", "H 2.617 1.271 -2.261", "H -2.577 -2.246 -2.034", "H 1.318 -4.064 0.735", "H 0.984 -5.229 2.468", "H 3.433 -1.030 0.426", "H 0.042 -4.010 2.422", "H 2.163 -2.743 0.225", "H 1.278 -3.592 -0.863", "H 0.747 -2.725 -2.678", "H -0.493 -3.164 -1.882"]}, "run_times": ["search by a learned potential (OrbMol-v2) plus a model of solvation (39 atoms): 936 s on 32 vCPUs (AMD EPYC).", "convergence of saddles, with the descents to their ends, by B3LYP-D4 in C-PCM water, in PySCF, 3 runs (39 atoms): 1,409 to 2,313 s each on 16 vCPUs (AMD EPYC).", "relaxation of the lowest candidates by B3LYP-D4 in C-PCM water, in PySCF, 4 runs (26 to 39 atoms): 52 to 1,642 s each on 16 vCPUs (AMD EPYC).", "vibrations by B3LYP-D4 in C-PCM water, in PySCF, 8 runs (26 to 39 atoms): 543 to 1,631 s each on 32 vCPUs (AMD EPYC).", "search by a learned potential (OrbMol-v2) plus a model of solvation, 3 runs (13 to 27 atoms): 37 to 310 s each on 16 vCPUs (AMD EPYC).", "relaxation of the lowest candidates by B3LYP-D4 in C-PCM water, in PySCF, 3 runs (2 to 13 atoms): 12 to 107 s each on 4 vCPUs (AMD EPYC).", "vibrations by B3LYP-D4 in C-PCM water, in PySCF, 3 runs (2 to 13 atoms): 4 to 149 s each on 4 vCPUs (AMD EPYC, Intel Xeon).", "search by a learned potential (OrbMol-v2) plus a model of solvation, 2 runs (2 to 3 atoms): 10 to 13 s each on 4 vCPUs (AMD EPYC).", "def2-TZVPD single points in PySCF, in four functionals in SMD water, and in ωB97M-V also in C-PCM and a vacuum, 4 runs (27 to 39 atoms): 598 to 2,199 s each on 8 vCPUs (AMD EPYC, Intel Xeon).", "def2-TZVPD single points in PySCF, in four functionals in SMD water, and in ωB97M-V also in C-PCM and a vacuum, 4 runs (2 to 26 atoms): 5 to 874 s each on 4 vCPUs (AMD EPYC)."]}